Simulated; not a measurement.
{"formula": "C30H36B2O4", "space_group": "P-1", "property": "relaxed structure and formation energy", "method": {"name": "r²SCAN+rVV10", "program": "dft", "known_error": "On molecular and organic crystals with hydrogen in our tests, none with a Hubbard U, it put 14 formation energies 0.1 eV per atom below their measured enthalpies, and made volumes 5% too small, on average. Its competing phases and elements may have used any of our builds. Put on one zero, their energies agreed within 0.13 meV per atom in nine of ten, but about one magnetic run in fifty ended in another state."}, "notes": ["The hull is built from a list of measured and predicted phases of these elements, in the same method. Most of those were relaxed by a learned potential and then loosely by DFT, which in a few left the potential's cell as it was.", "The formation energy leaves out zero-point energy, which matters with so much hydrogen.", "The cohesive energy is relative to free atoms, and not to free molecules.", "An organic compound can lie far above the hull and still keep, since its bonds change only over high barriers.", "The groups are judged by their atoms' distances, and leave out bonds to metals.", "A label such as C1 counts that element's sites, in the structure's order.", "The formation energy is relative to graphite, H₂ molecules, α-rhombohedral B and O₂ molecules.", "Our list of phases has no other structure of this formula, so none was compared.", "In a crystal of molecules, the gap in r²SCAN+rVV10 was typically 35 to 45% narrower than by G₀W₀ in our tests."], "values": {"formation_energy_eV_per_atom": -0.236, "energy_above_hull_meV_per_atom": 143, "cohesive_energy_eV_per_atom": 4.95, "band_gap_eV": 3.22, "gap_is_direct": false, "least_direct_gap_eV": 3.31, "density_g_per_cm3": 1.32, "volume_Å3_per_atom": 8.44, "magnetic_order": "none", "covalent_groups_of_non_metals_per_formula_unit": {"C30H36B2O4": 1}, "dimensions_of_bonding": 0, "is_polar": false, "nearest_neighbours_Å": {"C–H": 1.08, "C–O": 1.37, "C–C": 1.38, "B–O": 1.39}, "neighbours": {"C1, C2, C3, C6 and C7": "2 H at 1.09 to 1.10 Å (106 to 107° apart) and 2 C at 1.50 to 1.53 Å (C–C–C 111 to 114°)", "C4": "3 H at 1.09 Å and 1 C at 1.52 Å", "C5 and C8": "1 O at 1.37 Å and 2 C at 1.38 to 1.39 Å", "C9, C12, C13, C14 and C15": "1 H at 1.08 to 1.09 Å and 2 C at 1.38 to 1.40 Å (C–C–C 116 to 124°)", "C10": "2 C at 1.40 and 1.41 Å and 1 B at 1.54 Å", "C11": "3 C (1 at 1.39, 1 at 1.41 and 1 at 1.50 Å)", "H1, H2, H3, H4, H5, H6, H7, H8, H9, H10, H11, H12, H13, H14, H15, H16, H17 and H18": "1 C at 1.08 to 1.10 Å", "B": "2 O at 1.39 and 1.40 Å (110° apart) and 1 C at 1.54 Å", "O1 and O2": "1 C at 1.37 Å and 1 B at 1.39 to 1.40 Å (C–O–B 106°)"}, "lowest_mixture_of_other_formulas": [{"formula": "CH4", "space_group": "I-43m", "share_of_atoms": 0.59, "formation_energy_eV_per_atom": -0.258, "structure_is_from": "the Materials Project"}, {"formula": "C", "share_of_atoms": 0.299}, {"formula": "HBO2", "space_group": "P2_1/c", "share_of_atoms": 0.111, "formation_energy_eV_per_atom": -2.038, "structure_is_from": "the Materials Project"}], "energy_above_that_mixture_meV_per_atom": 143}, "structure": {"cell": {"a": 4.71, "b": 9.714, "c": 13.9, "alpha": 74.89, "beta": 82.77, "gamma": 83.98}, "sites": [["C", "2i", 0.0067, 0.2596, 0.0206], ["C", "2i", 0.0365, 0.6326, 0.8293], ["C", "2i", 0.1045, 0.5868, 0.6568], ["C", "2i", 0.1599, 0.7846, 0.052], ["C", "2i", 0.1774, 0.8926, 0.3735], ["C", "2i", 0.1847, 0.6557, 0.9145], ["C", "2i", 0.2328, 0.5626, 0.7565], ["C", "2i", 0.2777, 0.8222, 0.2993], ["C", "2i", 0.295, 0.0131, 0.3809], ["C", "2i", 0.2895, 0.4066, 0.5529], ["C", "2i", 0.304, 0.5377, 0.577], ["C", "2i", 0.3799, 0.0075, 0.7665], ["C", "2i", 0.5003, 0.8696, 0.2277], ["C", "2i", 0.4864, 0.3731, 0.4764], ["C", "2i", 0.4797, 0.9378, 0.6915], ["H", "2i", 0.0257, 0.8477, 0.0972], ["H", "2i", 0.0515, 0.2628, 0.2126], ["H", "2i", 0.0968, 0.4644, 0.33], ["H", "2i", 0.0511, 0.7019, 0.6292], ["H", "2i", 0.1084, 0.1643, 0.0693], ["H", "2i", 0.1496, 0.4303, 0.1406], ["H", "2i", 0.1836, 0.3228, 0.9796], ["H", "2i", 0.2193, 0.0656, 0.4402], ["H", "2i", 0.2539, 0.6909, 0.1038], ["H", "2i", 0.2623, 0.5529, 0.9618], ["H", "2i", 0.2023, 0.967, 0.8204], ["H", "2i", 0.2734, 0.4477, 0.7893], ["H", "2i", 0.3353, 0.8489, 0.0113], ["H", "2i", 0.3765, 0.7136, 0.8826], ["H", "2i", 0.3775, 0.8444, 0.6885], ["H", "2i", 0.4426, 0.6075, 0.7423], ["H", "2i", 0.4208, 0.1864, 0.8293], ["H", "2i", 0.4768, 0.2714, 0.4584], ["B", "2i", 0.0677, 0.2968, 0.603], ["O", "2i", 0.0392, 0.1794, 0.5654], ["O", "2i", 0.1274, 0.704, 0.3127]], "relaxed_in": "r²SCAN+rVV10", "before_relaxation": {"source": "a measured one from the Crystallography Open Database", "space_group": "P-1", "cell": {"a": 4.819, "b": 9.776, "c": 14.281, "alpha": 77.39, "beta": 82.51, "gamma": 84.42}, "sites": [["C", "2i", 0.0042, 0.2582, 0.0268], ["C", "2i", 0.0449, 0.6466, 0.8199], ["C", "2i", 0.1123, 0.5967, 0.6515], ["C", "2i", 0.1475, 0.7724, 0.0518], ["C", "2i", 0.1711, 0.8833, 0.3758], ["C", "2i", 0.1836, 0.6623, 0.9056], ["C", "2i", 0.2342, 0.5757, 0.7476], ["C", "2i", 0.2674, 0.8098, 0.305], ["C", "2i", 0.2854, 0.0036, 0.3821], ["C", "2i", 0.2914, 0.4104, 0.5514], ["C", "2i", 0.3067, 0.5423, 0.5738], ["C", "2i", 0.3988, 0.0256, 0.7596], ["C", "2i", 0.4843, 0.8526, 0.2354], ["C", "2i", 0.4863, 0.3729, 0.4781], ["C", "2i", 0.4955, 0.9524, 0.688], ["H", "2i", 0.0175, 0.8236, 0.093], ["H", "2i", 0.0229, 0.259, 0.214], ["H", "2i", 0.0641, 0.4514, 0.3375], ["H", "2i", 0.065, 0.6983, 0.6283], ["H", "2i", 0.0795, 0.1683, 0.0649], ["H", "2i", 0.1209, 0.4087, 0.1562], ["H", "2i", 0.1651, 0.3143, 0.9966], ["H", "2i", 0.2187, 0.0537, 0.4315], ["H", "2i", 0.2187, 0.6838, 0.0909], ["H", "2i", 0.2397, 0.5678, 0.9423], ["H", "2i", 0.249, 0.9917, 0.8064], ["H", "2i", 0.2604, 0.4738, 0.7752], ["H", "2i", 0.3048, 0.8297, 0.0224], ["H", "2i", 0.3562, 0.7125, 0.8819], ["H", "2i", 0.4096, 0.8695, 0.6866], ["H", "2i", 0.4205, 0.6147, 0.7361], ["H", "2i", 0.4496, 0.1986, 0.8135], ["H", "2i", 0.4765, 0.2838, 0.4628], ["B", "2i", 0.0734, 0.3038, 0.6002], ["O", "2i", 0.044, 0.1853, 0.5639], ["O", "2i", 0.1168, 0.6919, 0.3183]]}}, "measured": ["Measured at 150 K: a = 4.819 Å, b = 9.776 Å, c = 14.281 Å, α = 77.39°, β = 82.51° and γ = 84.42° (Chemical Communications, 2005; COD 7100209). The relaxed volume is 6.5% smaller. In the measured cell, the relaxed fractional coordinates put every atom but H within 0.21 Å of its measured place, and every H within 0.36 Å. A measured place of H is often rough, above all where it was found with X-rays, which hardly see H and put it too near the atom that it is bonded to."], "notes_on_the_results": {"notes": ["DFT reaches this structure both by itself and after a learned potential has taken the relaxation's first steps. No distortion of lower symmetry was looked for, except any that an order of spins or orbitals brings, so the crystal may be unstable against one.", "Its volume ends 6% smaller than in the measured structure from which it began. The calculation leaves out thermal and zero-point expansion.", "The strongest bonds, judged by their lengths, form separate C₃₀H₃₆B₂O₄ groups, and the shortest contact between those is H–H at 2.22 Å. Between atoms other than H it is C–B at 3.21 Å.", "No moments survive from a start with parallel spins.", "The band gap is indirect, from a point near k = (0.41, 0.24, 0.67) to the zone-boundary point k = (0, 0.5, 0). The least direct gap lies at the zone-boundary point k = (0.5, 0, 0.5). Here k is in the reciprocal axes of the conventional cell."]}, "run_times": {"relaxation_and_ground_state": ["The learned potential PET-MAD, first guess at the structure, which DFT may not use (72 atoms): 38 s on 4 vCPUs (Intel Xeon).", "r²SCAN+rVV10 single point, 2 runs (72 atoms, 16 k-points, spin-polarised): 24 to 28 s each on 16 vCPUs (Intel Xeon).", "r²SCAN+rVV10 relaxation, 4 runs (72 atoms): from 18 s (16 k-points, 12 steps) to 32 s (12 k-points, 11 steps) on 16 vCPUs, summing to 97 s.", "r²SCAN+rVV10 single point with band energies, 2 runs (72 atoms, 20 k-points): 22 s (bands at 30 k-points) and 71 s (bands at 101 k-points) on 16 vCPUs (Intel Xeon).", "Together these used 67 vCPU-minutes."]}}